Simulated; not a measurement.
{"material": "amorphous SiO₂/largely crystalline HfO₂ with an oxide layer of Ra, at 3.6×10¹⁴ cations/cm²", "family": "thinner and thicker dipole layers between amorphous silica and largely crystalline hafnia", "design": {"dopant": "Ra", "codopant": null, "share": 50, "cations": 4}, "added_cations_1e14_per_cm2": {"Ra": 3.63}, "method": "Learned potentials made this structure. NEP89 quenched the two films, and PET-MAD relaxed them, and then, with every mass set to 25 u, melted the middle of the stack at 5000 K, held it at 3200 K for 4.5 ps, cooled it to 1400 K in 9 ps and then to 100 K, and relaxed it. r²SCAN at 500 eV (PAW, Γ point, dipole correction) then relaxed it for up to 12 steps, towards 0.12 eV/Å. Atoms tagged 0 stayed where the potentials put them, and those tagged 2 moved as one body. The undoped stacks' and crystalline oxides' values were calculated beforehand in the DFT code, with the same PAW files. A threshold shift is the vacuum step of a blank, which is the same stack with a layer of HfO₂, less this stack's. The blank's layer has as many cations as this one. What HSE06 adds to the blank is taken from a blank with eight. No cell was tested for whether bonds still join the silica to the hafnia.", "check_against_measurements": "At this dose the method failed its check. With La, Al and Y, mean shifts from the blank were 0.165 V off, where predicting no shift gives 0.166, though the three came out in the measured order. From the stack with no layer, which wasn't the check's zero, they were 0.05 V off. The measured values were interpolated or scaled from other doses, and the other elements and quantities are unchecked at this one. No measured shift was compared for Ra.", "limits": "There is no silicon channel, gate metal or fixed charge, and the layer was put at the interface by hand. The potentials have no explicit long-range electrostatics. PET-MAD's energies favour large dipoles more than r²SCAN's do, so it probably exaggerates differences between layers. The slab's free faces can set its gap. The melt's height is fixed by an assumed volume for each oxide, which the added thickness mostly repeats.", "note": "This is one small glass. Its step scatters from glass to glass by 0.6 to 1.2 V, depending on the layer, so only the mean of many is a prediction. A state's shares are as the DFT code divides it among the atoms, and another division would give other shares.", "zero_of_the_shifts": "The blank only adds HfO₂ to HfO₂, which should shift nothing, yet its vacuum step lies 0.21 ± 0.05 V from that of the stack with no layer, for an unknown cause. So the zero of these shifts is unsure by about that much, and those from the blank were mostly more negative than the measured ones.", "threshold_shift_of_all_cells_V": {"mean": -0.875, "standard_error": 0.082, "cells": 128, "mean_from_the_stack_with_no_layer": -0.662}, "r2SCAN": {"vacuum_step_hafnia_less_silica_eV": 0.296, "slab_gap_eV": 3.441, "highest_filled_state_shares": {"O": 0.94, "Si": 0.0, "Hf": 0.04, "Ra": 0.02}, "lowest_empty_state_shares": {"O": 0.69, "Si": 0.2, "Hf": 0.02, "Ra": 0.1}, "threshold_shift_V": -1.057, "largest_force_left_eV_per_angstrom": 0.223, "dopants": {"Ra": {"effective_coordination_number": 5.17, "oxygen_bond_angstrom": 2.762, "share_of_its_oxygens_on_Si": 0.11, "share_of_its_oxygens_on_Hf": 0.94}}, "Si_O_Si_bridges": 47, "oxygens_on_one_Si": 2, "O_O_bonds": 0}, "structure_from_the_learned_potentials": {"cell_angstrom": [10.5, 10.5, 29.0], "elements": "O Si O O O Si Si Si Si O O Si O O Si O O Si O O O Si O O O O O Si Si Si O O O O O Si O Si O Si O O O Si Si O O O Si Si O O Si O Si O O O O O O Si O O Si O O O O O O Si Hf O O Hf O Hf O Hf O O Hf O Hf O O O O O Hf Hf Hf O O Hf O O O Hf O Hf O Hf O O O O Hf Hf Hf Hf O Hf O O O Hf O O O O O Hf O Hf O O O O Hf O O O O Hf O O O O O Hf O O O Ra Ra O Ra O Ra O", "tags": "00010110100001111010110111100011010001011100000110011110100001100101011122221121112222111111222122112222111122111222211221212211111221112122221111111111", "positions_angstrom": [[9.705, 2.914, 5.54], [5.353, 4.503, 6.951], [2.316, 9.972, 6.065], [5.942, 3.492, 10.87], [0.91, 6.389, 7.881], [9.067, 6.134, 12.166], [4.972, 10.059, 11.792], [0.956, 6.766, 6.281], [1.425, 6.892, 13.048], [6.154, 0.969, 8.146], [7.594, 1.298, 5.978], [10.492, 2.656, 8.69], [0.578, 3.699, 7.595], [7.535, 8.508, 10.561], [4.636, 2.513, 11.173], [1.942, 7.481, 10.183], [2.18, 10.097, 10.39], [9.18, 1.547, 6.317], [5.428, 10.062, 10.255], [6.654, 5.392, 6.572], [0.856, 3.628, 12.033], [2.323, 8.701, 11.165], [1.204, 1.643, 9.068], [0.231, 0.26, 13.465], [7.929, 7.178, 12.783], [4.812, 1.177, 12.18], [8.818, 4.52, 12.209], [7.882, 5.614, 7.577], [3.874, 9.891, 6.601], [2.011, 6.292, 9.066], [10.396, 6.325, 13.056], [6.504, 6.099, 10.337], [5.508, 2.968, 6.434], [2.35, 5.776, 12.271], [10.183, 0.298, 5.967], [0.75, 9.684, 6.53], [4.953, 0.424, 5.899], [7.765, 7.071, 9.861], [9.308, 1.839, 7.915], [2.165, 4.416, 11.433], [10.23, 0.056, 10.598], [3.426, 3.432, 11.732], [0.666, 5.363, 5.458], [6.073, 1.426, 6.581], [3.725, 6.947, 6.764], [9.153, 5.271, 6.732], [5.13, 4.514, 8.572], [2.023, 4.866, 9.869], [9.797, 3.362, 11.588], [10.303, 4.247, 6.274], [4.221, 5.457, 6.306], [9.848, 3.36, 9.987], [0.943, 0.102, 9.485], [8.715, 9.762, 12.571], [6.298, 4.596, 9.697], [3.804, 10.355, 8.166], [9.26, 1.939, 12.128], [2.442, 7.147, 5.828], [4.506, 8.368, 6.526], [0.769, 9.697, 8.164], [0.193, 8.203, 6.064], [7.556, 8.687, 12.176], [6.138, 9.314, 12.658], [7.91, 7.113, 8.228], [4.909, 0.551, 9.115], [1.288, 8.362, 12.359], [7.689, 4.542, 8.798], [4.228, 1.865, 9.762], [3.37, 6.848, 8.36], [3.748, 8.988, 11.948], [9.147, 6.523, 10.586], [9.846, 0.41, 12.137], [0.968, 6.522, 23.103], [0.96, 2.52, 21.535], [0.968, 5.046, 21.719], [4.466, 1.268, 23.116], [9.445, 1.369, 19.076], [2.8, 9.975, 18.112], [2.718, 5.372, 23.535], [0.832, 2.652, 19.285], [1.306, 3.599, 17.588], [4.334, 8.654, 17.751], [6.216, 3.932, 22.009], [6.218, 0.12, 23.542], [0.964, 1.265, 23.115], [7.964, 10.299, 21.721], [6.208, 3.851, 19.856], [9.583, 6.476, 19.345], [2.722, 3.478, 19.807], [0.985, 8.769, 17.935], [6.148, 4.835, 17.616], [4.658, 2.496, 19.352], [7.966, 6.521, 23.106], [4.463, 7.769, 21.528], [0.966, 10.3, 21.714], [1.819, 7.671, 16.238], [2.715, 2.562, 23.49], [7.961, 2.522, 21.53], [1.273, 0.879, 18.301], [9.96, 10.193, 18.195], [6.219, 7.811, 23.483], [7.965, 1.27, 23.114], [4.467, 10.296, 21.727], [2.716, 3.93, 22.014], [6.404, 1.392, 19.135], [7.753, 3.572, 17.626], [3.96, 1.022, 18.209], [4.428, 3.598, 17.644], [6.216, 9.183, 22.011], [9.715, 9.186, 22.0], [9.452, 9.462, 14.805], [2.822, 5.074, 18.05], [7.619, 9.01, 14.993], [4.467, 6.516, 23.11], [2.71, 7.814, 23.481], [9.708, 2.566, 23.492], [7.962, 7.771, 21.521], [0.802, 7.367, 19.443], [2.554, 6.367, 19.622], [9.717, 5.377, 23.533], [4.465, 5.045, 21.72], [3.321, 6.271, 16.504], [9.716, 7.817, 23.471], [4.406, 7.606, 19.46], [4.463, 2.518, 21.53], [2.715, 9.182, 22.006], [2.261, 7.076, 14.362], [10.441, 7.899, 15.414], [9.746, 3.745, 19.887], [2.773, 8.984, 19.888], [8.027, 7.772, 19.354], [9.717, 0.122, 23.531], [6.216, 5.37, 23.534], [7.229, 6.493, 18.076], [9.842, 0.286, 16.203], [7.937, 2.687, 19.397], [2.712, 0.12, 23.534], [8.285, 9.126, 17.865], [7.966, 5.049, 21.718], [0.968, 7.771, 21.517], [6.213, 2.563, 23.485], [9.714, 3.934, 22.014], [6.175, 8.607, 19.882], [1.068, 6.286, 17.565], [6.404, 5.266, 15.746], [1.633, 1.66, 15.504], [5.191, 7.11, 14.808], [4.744, 5.847, 18.706], [9.255, 5.558, 16.511], [9.815, 9.009, 19.914], [6.251, 10.425, 16.983], [2.519, 9.646, 16.087]]}, "structure_after_r2SCAN": {"cell_angstrom": [10.5, 10.5, 29.0], "elements": "O Si O O O Si Si Si Si O O Si O O Si O O Si O O O Si O O O O O Si Si Si O O O O O Si O Si O Si O O O Si Si O O O Si Si O O Si O Si O O O O O O Si O O Si O O O O O O Si Hf O O Hf O Hf O Hf O O Hf O Hf O O O O O Hf Hf Hf O O Hf O O O Hf O Hf O Hf O O O O Hf Hf Hf Hf O Hf O O O Hf O O O O O Hf O Hf O O O O Hf O O O O Hf O O O O O Hf O O O Ra Ra O Ra O Ra O", "tags": "00010110100001111010110111100011010001011100000110011110100001100101011122221121112222111111222122112222111122111222211221212211111221112122221111111111", "positions_angstrom": [[9.705, 2.914, 5.54], [5.353, 4.503, 6.951], [2.316, 9.972, 6.065], [5.946, 3.47, 10.848], [0.91, 6.389, 7.881], [9.074, 6.222, 12.207], [4.99, 10.067, 11.807], [0.956, 6.766, 6.281], [1.445, 6.831, 13.284], [6.154, 0.969, 8.146], [7.594, 1.298, 5.978], [10.492, 2.656, 8.69], [0.578, 3.699, 7.595], [7.452, 8.52, 10.481], [4.625, 2.513, 11.164], [1.919, 7.463, 10.213], [2.113, 10.046, 10.44], [9.18, 1.547, 6.317], [5.444, 10.093, 10.26], [6.654, 5.392, 6.572], [0.84, 3.68, 12.0], [2.329, 8.656, 11.24], [1.204, 1.643, 9.068], [0.311, 0.345, 13.277], [7.957, 7.316, 12.774], [4.82, 1.192, 12.172], [8.804, 4.606, 12.153], [7.882, 5.614, 7.577], [3.874, 9.891, 6.601], [2.011, 6.292, 9.066], [10.378, 6.364, 13.129], [6.507, 6.089, 10.329], [5.508, 2.968, 6.434], [2.349, 5.761, 12.408], [10.183, 0.298, 5.967], [0.75, 9.684, 6.53], [4.953, 0.424, 5.899], [7.761, 7.075, 9.865], [9.308, 1.839, 7.915], [2.172, 4.46, 11.484], [10.165, 0.134, 10.515], [3.442, 3.463, 11.717], [0.666, 5.363, 5.458], [6.073, 1.426, 6.581], [3.725, 6.947, 6.764], [9.153, 5.271, 6.732], [5.13, 4.514, 8.572], [2.059, 4.896, 9.9], [9.781, 3.434, 11.567], [10.303, 4.247, 6.274], [4.221, 5.457, 6.306], [9.853, 3.409, 9.951], [0.929, 0.102, 9.503], [8.601, 9.925, 12.361], [6.301, 4.59, 9.706], [3.804, 10.355, 8.166], [9.217, 2.023, 12.083], [2.442, 7.147, 5.828], [4.506, 8.368, 6.526], [0.769, 9.697, 8.164], [0.193, 8.203, 6.064], [7.565, 8.769, 12.081], [6.153, 9.332, 12.681], [7.91, 7.113, 8.228], [4.909, 0.551, 9.115], [1.454, 8.29, 12.542], [7.689, 4.542, 8.798], [4.216, 1.864, 9.747], [3.37, 6.848, 8.36], [3.787, 8.992, 11.91], [9.156, 6.602, 10.606], [9.78, 0.484, 12.068], [1.91, 7.249, 23.348], [1.901, 3.247, 21.78], [1.909, 5.772, 21.964], [5.408, 1.995, 23.361], [10.366, 2.077, 19.277], [3.756, 10.611, 18.195], [3.659, 6.098, 23.78], [1.755, 3.345, 19.547], [2.197, 4.322, 17.838], [5.426, 9.503, 17.979], [7.157, 4.658, 22.254], [7.16, 0.847, 23.787], [1.906, 1.992, 23.36], [8.906, 11.026, 21.966], [7.103, 4.602, 20.085], [10.563, 7.238, 19.674], [3.63, 4.191, 20.066], [1.915, 9.472, 18.104], [7.11, 5.508, 17.89], [5.526, 3.203, 19.601], [8.908, 7.248, 23.351], [5.404, 8.496, 21.773], [1.908, 11.027, 21.959], [2.445, 8.242, 16.311], [3.656, 3.289, 23.735], [8.903, 3.248, 21.775], [2.222, 1.579, 18.533], [10.901, 10.905, 18.379], [7.16, 8.538, 23.728], [8.907, 1.997, 23.359], [5.409, 11.023, 21.972], [3.658, 4.657, 22.259], [7.252, 2.096, 19.579], [8.594, 4.048, 17.847], [4.826, 1.775, 18.324], [5.33, 4.358, 17.922], [7.157, 9.91, 22.256], [10.657, 9.913, 22.245], [10.145, 10.214, 15.119], [3.755, 5.886, 18.199], [8.266, 10.099, 15.218], [5.408, 7.243, 23.356], [3.651, 8.541, 23.726], [10.65, 3.293, 23.737], [8.903, 8.498, 21.766], [1.765, 8.124, 19.685], [3.554, 7.114, 19.828], [10.659, 6.103, 23.778], [5.407, 5.772, 21.965], [4.04, 6.978, 16.499], [10.658, 8.544, 23.716], [5.371, 8.402, 19.675], [5.404, 3.244, 21.775], [3.656, 9.909, 22.251], [2.012, 6.851, 14.75], [10.988, 8.614, 15.79], [10.66, 4.436, 20.124], [3.736, 9.742, 20.063], [8.977, 8.528, 19.568], [10.659, 0.849, 23.776], [7.158, 6.097, 23.779], [8.255, 7.106, 18.423], [10.791, 1.089, 16.392], [8.838, 3.342, 19.68], [3.653, 0.846, 23.779], [9.188, 9.904, 18.082], [8.907, 5.776, 21.963], [1.91, 8.498, 21.762], [7.155, 3.289, 23.73], [10.656, 4.66, 22.26], [7.141, 9.304, 20.148], [1.973, 7.014, 17.858], [7.386, 5.933, 16.05], [2.61, 2.479, 15.986], [6.289, 8.16, 15.655], [5.65, 6.78, 18.589], [10.268, 5.982, 16.906], [10.784, 9.773, 20.135], [7.279, 11.578, 17.212], [3.402, 10.11, 16.178]]}, "run_times": ["melt and quench of 2 cells with the learned potential PET-MAD, 64 runs (152 atoms): 1,861 to 4,522 s each on 4 vCPUs (AMD EPYC, Intel Xeon).", "r²SCAN relaxation, 128 runs (152 atoms): 225 to 1,373 s each on 16 vCPUs (AMD EPYC, Intel Xeon).", "HSE06 single point, 4 runs (152 atoms): 377 to 443 s each on 16 vCPUs (AMD EPYC)."]}